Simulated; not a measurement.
{"formula": "TlAgSe2", "space_group": "P-31m", "property": "relaxed structure and ground state", "method": {"name": "r²SCAN0", "program": "dft", "in_general": "The crystal is relaxed with density functional theory in a plane-wave PAW code, using r²SCAN0, a hybrid of r²SCAN with a quarter of exact exchange, with spin. DFT starts from a learned potential's guess (PET-MAD or PET-OMat) where that lies near the starting structure, and from the starting structure too where the guess goes far. A few collinear magnetic orders are tried wherever a moment survives, and the relaxation keeps the starting symmetry unless such an order lowers it. All this is at 0 K, for perfectly ordered crystals, without zero-point energy, spin–orbit coupling, a Hubbard U or long-range dispersion forces. Here r²SCAN relaxes each crystal first and searches its magnetic orders. r²SCAN0 then relaxes it again on a coarser k-mesh, and its energy is corrected to the usual mesh by the change that r²SCAN shows between the two. In HSE06, where we tested it, that leaves an error of about 2 meV per atom in an insulator, and up to 20 in a metal. Where both functionals give a crystal no moments and a gap of over 0.15 eV, and r²SCAN shows that the coarser mesh displaces its structure, that is corrected in the same way.", "caveats": ["Spin–orbit coupling, which is left out, may narrow or close this gap. In our tests on 202 insulators with thallium, pooled over methods from PBE and r²SCAN to hybrids and G₀W₀, it took 0.15 eV off the gap in the median, and up to 1.0."]}, "caution": "Some of these results are doubtful; see the notes after them.", "structure": {"cell": {"a": 12.017, "c": 6.367}, "sites": [["Tl", "2e", 0, 0, 0.2346], ["Tl", "4h", "1/3", "2/3", 0.2738], ["Ag", "6k", 0.3154, 0, 0.1102], ["Se", "6i", 0.2308, 0.7692, 0], ["Se", "6j", 0.1267, 0.8733, 0.5]], "relaxed_in": "r²SCAN0", "starting_structure": "a measured one from the Crystallography Open Database", "before_relaxation": {"space_group": "P-31m", "cell": {"a": 9.7, "c": 8.25}, "sites": [["Tl", "2e", 0, 0, 0.242], ["Tl", "4h", "1/3", "2/3", 0.242], ["Ag", "6k", 0.35, 0, 0.242], ["Se", "6i", 0.142, 0.858, 0], ["Se", "6j", 0.142, 0.858, 0.5]]}}, "values": {"volume_Å3_per_atom": 33.18, "density_g_per_cm3": 5.88, "formation_energy_eV_per_atom": 0.082, "band_gap_eV": 0.76, "least_direct_gap_eV": 0.76, "magnetic_order": "none"}, "measured": ["The calculation began from the structure of COD 1509541 (Kristallografiya 10 199 1965)."], "notes_on_the_results": {"notes": ["Relaxed TlAgSe₂: space group P-31m, 24 atoms in the primitive cell, 33.18 Å³ per atom, 5.88 g/cm³", "Neighbours: Tl1 has 1 Tl at 2.99 Å and 6 Se at 3.13 Å. Tl2 has 3 Se at 2.75 Å and 1 Tl at 2.88 Å [TlSe₃, with angles of 84°]. Ag has 4 Se (2 at 2.53 and 2 at 3.19 Å, the nearest two 143° apart) [AgSe₄, flat, with angles of 49, 84, 133 and 143°]. Se1 has 2 Ag at 2.53 Å and 2 Tl at 2.75 Å. Se2 has 2 Se at 2.64 Å (120° apart), 2 Tl at 3.13 Å and 2 Ag at 3.19 Å. The shortest Tl–Ag distance is 3.87 Å.", "Formation energy: 0.082 eV per atom, from hcp Tl (space group P6_3/mmc), fcc Ag (space group Fm-3m) and trigonal Se (space group P3_121).", "Magnetism: no moments. No lower state with moments came from a search in r²SCAN, or from a start with high spins in r²SCAN0.", "r²SCAN0 began from the starting structure, and ran on a coarser k-mesh. r²SCAN makes this crystal a metal, unlike r²SCAN0, so it can't correct the energy for that mesh, which may leave it off by up to about 20 meV per atom.", "r²SCAN had relaxed the crystal to 28.27 Å³ per atom.", "The first relaxation, in r²SCAN, raised the symmetry, so r²SCAN0 was also started from the starting structure. That start ended 27 meV per atom lower. The second one's result is given.", "Band gap (r²SCAN0): 0.76 eV, direct, at A. Spin–orbit coupling, which is left out, may narrow or close this gap. In our tests on 202 insulators with thallium, pooled over methods from PBE and r²SCAN to hybrids and G₀W₀, it took 0.15 eV off the gap in the median, and up to 1.0. On this structure r²SCAN has no gap. r²SCAN0 is meant for wide gaps. In our tests, those that it put under 5 eV were 0.8 eV too wide on average."], "on_the_method": {"caveats": ["On this structure r²SCAN has no gap. r²SCAN0 is meant for wide gaps. In our tests, those that it put under 5 eV were 0.8 eV too wide on average.", "This structure dates from 1965 and is probably wrong: it has flat rings of six Se, and most of its Tl has no bond to Se."]}}, "run_times": {"this_calculation": ["The learned potential PET-MAD, first guess at the structure, which DFT may not use (24 atoms): 13 s on 4 vCPUs (AMD EPYC).", "r²SCAN single point, 7 runs (24 atoms): from 11 s (12 k-points) to 2.4 min (24 k-points, spin-polarised) on 4 vCPUs, summing to 5.8 min.", "r²SCAN single point, 19 runs: from 9 s (24 atoms, 80 k-points, light settings) to 94 s (24 atoms, 80 k-points, spin-polarised, light settings) on 16 vCPUs, summing to 9.8 min.", "r²SCAN relaxation, 5 runs (24 atoms): from 14 s (36 k-points, 2 steps) to 73 s (80 k-points, spin-polarised, 7 steps) on 16 vCPUs, summing to 4.6 min.", "r²SCAN0 single point, 4 runs (24 atoms, 12 k-points): 2.6 to 6.4 min each on 16 vCPUs (AMD EPYC), summing to 15 min.", "r²SCAN0 single point, 5 runs (24 atoms): from 1.8 min (16 k-points) to 7.8 min (12 k-points, spin-polarised) on 32 vCPUs, summing to 24 min.", "PBEsol+U single point, 2 runs (24 atoms, 2×2×2 k-mesh, spin-polarised): 20 to 39 s each on 4 vCPUs (Intel Xeon).", "r²SCAN0 relaxation, 7 runs (24 atoms): from 21 min (12 k-points, spin-polarised, 4 steps) to 2.8 h (24 k-points, 15 steps) on 32 vCPUs, summing to 8.9 h.", "r²SCAN0 relaxation, 2 runs (24 atoms, 12 k-points): 21 min (6 steps) and 77 min (18 steps) on 16 vCPUs.", "r²SCAN0 relaxation, with its SCF unconverged (24 atoms, 12 k-points, spin-polarised): 2.7 min on 32 vCPUs (AMD EPYC).", "r²SCAN single point with band energies, 2 runs (24 atoms, 81 k-points): 15 s (bands at 9 k-points) and 25 s (bands at 59 k-points) on 16 vCPUs (AMD EPYC).", "r²SCAN0 single point (24 atoms, 16 k-points): 37 s on 32 vCPUs (AMD EPYC).", "r²SCAN0 single point with band energies, 2 runs (24 atoms, 16 k-points): 59 s (bands at 2 k-points) and 66 s (bands at 3 k-points) on 32 vCPUs (AMD EPYC).", "Together these used 335 vCPU-hours."]}}